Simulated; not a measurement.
{"formula": "Au3GaBi2", "space_group": "Imm2", "property": "band gap", "method": {"name": "HSE06, without phonons or spin–orbit coupling, but for the values that name the coupling", "program": "dft", "known_error": "In our tests HSE06 closed several narrow gaps, of up to 0.3 eV, and an optical one of 0.75 eV. A zero can also be false where the real crystal has a lower symmetry."}, "values": {"band_gap_eV": 0.0, "band_gap_with_spin_orbit_eV": 0.0}, "structure": {"cell": {"a": 4.06, "b": 15.522, "c": 4.255}, "sites": [["Au", "2a", 0, 0, 0], ["Au", "4d", 0, 0.3756, 0.2845], ["Ga", "2b", 0, 0.5, 0.8787], ["Bi", "4d", 0, 0.1784, 0.3054]], "relaxed_in": "r²SCAN", "starting_structure": "a calculated one from the Alexandria database"}, "ground_state": {"method": "r²SCAN", "program": "dft", "energy_above_hull_meV_per_atom": 68, "band_gap_eV": 0.0, "band_gap_with_spin_orbit_eV": 0.0, "magnetic_order": "none"}, "notes_on_the_results": {"notes": ["When HSE06 is made self-consistent with spin–orbit coupling, there is still no gap."]}, "run_times": {"this_property": ["HSE06 single point with band energies (6 atoms, 147 k-points, bands at 8 k-points): 31 s on 16 vCPUs (AMD EPYC).", "r²SCAN+SOC single point with band energies (6 atoms, 240 k-points, with a search for the band edges over many further k-points): 26 s on 16 vCPUs (AMD EPYC).", "HSE06+SOC single point with band energies (6 atoms, 147 k-points, bands at 5 k-points): 4.2 min on 16 vCPUs (AMD EPYC).", "Together these used 82 vCPU-minutes."]}}